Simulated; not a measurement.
{"material": "amorphous SiO₂/largely crystalline HfO₂ with an oxide layer of 75% Gd and 25% V", "family": "dipole layers between amorphous silica and largely crystalline hafnia", "design": {"dopant": "V", "codopant": "Gd", "share": 75}, "added_cations_1e14_per_cm2": {"Gd": 5.44, "V": 1.81}, "method": "Learned potentials made this structure. NEP89 quenched the two films, and PET-MAD relaxed them, and then, with every mass set to 25 u, melted the middle of the stack at 5000 K, held it at 3200 K for 4.5 ps, cooled it to 1400 K in 9 ps and then to 100 K, and relaxed it. r²SCAN in VASP at 420 eV (PAW, Γ point, dipole correction) then relaxed it for up to 12 steps, towards 0.12 eV/Å. Atoms tagged 0 stayed where the potentials put them, and those tagged 2 moved as one body. A threshold shift is the vacuum step of a blank, which is the same stack with a layer of HfO₂, less this stack's. The learned potential is poor for open 4f shells, so it melted Y in place of Gd, and only the DFT relaxation tells the two apart. There Gd is trivalent, with its 4f electrons held in the core, so their levels are left out of the gap. Our DFT code has no PAW file of Eu, Gd or Yb with 4f in the core, so VASP calculated these cells. The undoped ones are our DFT code's.", "check_against_measurements": "This method missed its check: for six elements, differences between mean shifts were 0.32 V off, where 0.25 was allowed and predicting no change gives 0.44. That supports a large change's direction, and not its size. The other quantities are unchecked. Measured with Gd alone, in other stacks: about −0.35 V from a cap of unknown dose, though +0.11 V without the gate's silicon overlayer (Caraveo-Frescas et al., Applied Physics Letters, 2012). No measured shift was compared for V.", "limits": "There is no silicon channel, gate metal or fixed charge, and the layer was put at the interface by hand. The potentials have no explicit long-range electrostatics. PET-MAD's energies favour large dipoles more than r²SCAN's do, so it probably exaggerates differences between layers. The slab's free faces can set its gap. The melt's height is fixed by an assumed volume for each oxide, which the added thickness mostly repeats.", "note": "This is one small glass. Its step scatters from glass to glass by 0.6 to 1.2 V, depending on the layer, so only the mean of many is a prediction. A state's shares are of its weight inside VASP's PAW spheres, and another division would give other shares.", "zero_of_the_shifts": "The blank only adds HfO₂ to HfO₂, which should shift nothing, yet its vacuum step lies 0.26 ± 0.05 V from that of the stack with no layer, for an unknown cause. So the zero of these shifts is unsure by about that much, and those from the blank were mostly more negative than the measured ones.", "threshold_shift_of_all_cells_V": {"mean": -0.349, "standard_error": 0.066, "cells": 128, "mean_from_the_stack_with_no_layer": -0.084}, "r2SCAN": {"vacuum_step_hafnia_less_silica_eV": -2.045, "slab_gap_eV": 2.612, "highest_filled_state_shares": {"O": 0.93, "Si": 0.01, "Hf": 0.0, "V": 0.0, "Gd": 0.05}, "lowest_empty_state_shares": {"O": 0.13, "Si": 0.0, "Hf": 0.03, "V": 0.82, "Gd": 0.02}, "threshold_shift_V": 0.874, "largest_force_left_eV_per_angstrom": 0.105, "dopants": {"Gd": {"effective_coordination_number": 4.9, "oxygen_bond_angstrom": 2.264, "share_of_its_oxygens_on_Si": 0.4, "share_of_its_oxygens_on_Hf": 0.56}, "V": {"effective_coordination_number": 3.92, "oxygen_bond_angstrom": 1.741, "share_of_its_oxygens_on_Si": 0.22, "share_of_its_oxygens_on_Hf": 0.44}}, "Si_O_Si_bridges": 43, "oxygens_on_one_Si": 10, "O_O_bonds": 0}, "structure_from_the_learned_potentials": {"cell_angstrom": [10.5, 10.5, 29.0], "elements": "O O O O O Si Si O O O O O O O Si O O Si O O O Si Si Si Si O O Si O O O Si O Si O O O O O O O Si O O O Si O Si O O Si Si O O Si O Si O O Si Si O O O Si O Si O O Si O Si Hf Hf Hf Hf Hf O O O O Hf O O Hf O Hf Hf Hf O O O O Hf O Hf O O O O O O O O O O O O O O O Hf Hf O Hf O Hf O O O Hf O Hf O O O O Hf O Hf O Hf Hf Hf O O O O O O O O O Hf O V O Gd O Gd O O O O O Gd O O O O Gd O O Gd V Gd", "tags": "1110111100111110000111101000101100000110110110000100000100101100011000012121212121222121221112221112222122112112122122121111221111112122122122111111111111111111111111", "positions_angstrom": [[4.202, 8.821, 12.215], [2.647, 7.757, 10.344], [2.368, 4.578, 9.819], [6.349, 4.383, 5.586], [6.978, 8.91, 9.197], [3.553, 7.386, 11.659], [2.77, 3.198, 10.638], [4.863, 6.466, 11.257], [3.03, 7.819, 5.938], [0.044, 4.913, 8.316], [10.393, 0.339, 9.716], [9.296, 1.216, 13.786], [8.04, 9.775, 11.681], [6.996, 4.801, 11.046], [4.377, 9.453, 13.689], [4.617, 9.996, 6.106], [5.6, 1.878, 5.592], [1.66, 4.864, 8.373], [2.139, 3.711, 7.34], [2.55, 6.757, 12.73], [7.431, 7.336, 11.252], [7.646, 3.385, 10.606], [2.493, 8.94, 9.263], [7.954, 4.515, 5.85], [6.362, 6.242, 10.667], [3.749, 8.804, 8.287], [10.024, 2.492, 7.272], [2.183, 3.877, 5.719], [6.556, 2.598, 9.759], [4.959, 3.397, 7.665], [4.012, 0.509, 13.973], [1.185, 0.756, 10.565], [3.728, 3.622, 5.29], [8.817, 10.15, 5.986], [9.662, 0.844, 5.254], [1.021, 2.878, 5.124], [1.15, 9.013, 8.285], [8.038, 2.583, 11.953], [6.356, 6.399, 9.049], [2.187, 6.271, 7.777], [1.446, 2.301, 10.308], [7.916, 2.155, 13.48], [5.723, 0.973, 8.065], [9.433, 8.484, 9.757], [2.438, 10.333, 10.111], [6.803, 7.678, 8.137], [1.872, 5.429, 5.311], [10.202, 9.527, 8.769], [5.679, 7.827, 6.968], [5.852, 9.25, 14.365], [5.149, 3.364, 6.038], [10.038, 2.383, 5.644], [9.385, 9.998, 7.487], [8.171, 4.303, 7.465], [5.798, 0.552, 6.483], [4.009, 2.438, 9.868], [9.48, 3.697, 8.214], [8.848, 3.365, 5.104], [0.964, 0.563, 12.178], [4.233, 8.568, 6.773], [7.978, 8.702, 10.504], [9.01, 3.391, 9.727], [7.244, 10.468, 6.103], [8.555, 5.945, 5.334], [9.135, 7.288, 6.053], [2.964, 3.226, 12.241], [5.264, 2.335, 8.855], [8.223, 7.359, 7.412], [0.26, 7.228, 6.23], [1.817, 6.752, 6.266], [8.934, 8.699, 5.251], [0.239, 0.375, 13.579], [0.936, 1.383, 23.46], [5.043, 4.872, 19.838], [3.53, 3.134, 22.375], [10.462, 8.409, 19.767], [8.779, 6.633, 22.352], [6.349, 3.286, 19.57], [2.414, 4.882, 22.079], [3.794, 4.897, 18.253], [7.659, 4.884, 22.067], [2.582, 3.263, 18.166], [4.901, 3.138, 23.848], [7.343, 10.128, 23.885], [6.195, 1.382, 23.471], [9.074, 10.114, 20.222], [3.531, 6.635, 22.372], [7.951, 3.069, 18.277], [8.777, 10.133, 22.351], [2.088, 3.131, 23.896], [1.212, 5.058, 18.12], [6.81, 4.385, 17.021], [3.355, 8.578, 14.642], [6.196, 4.883, 23.468], [10.146, 3.133, 23.827], [0.94, 4.881, 23.462], [5.348, 7.347, 16.261], [3.668, 1.527, 18.294], [9.283, 2.803, 16.405], [4.94, 1.39, 21.89], [4.941, 8.384, 21.888], [7.344, 6.634, 23.883], [2.086, 6.634, 23.889], [3.854, 10.128, 20.116], [7.66, 8.383, 22.064], [10.188, 1.387, 21.87], [1.048, 1.074, 14.807], [9.044, 3.169, 20.139], [10.188, 8.387, 21.872], [9.109, 4.848, 18.12], [6.355, 10.261, 19.996], [6.197, 8.381, 23.467], [9.999, 1.018, 16.381], [7.344, 3.134, 23.885], [0.94, 8.384, 23.459], [1.092, 3.027, 19.565], [3.529, 10.136, 22.371], [4.9, 10.136, 23.843], [5.539, 5.236, 14.695], [2.085, 10.134, 23.892], [2.619, 10.098, 18.445], [9.043, 6.594, 20.157], [5.175, 1.464, 19.69], [6.559, 8.58, 18.169], [10.147, 6.634, 23.826], [4.9, 6.635, 23.848], [1.025, 0.832, 17.762], [5.29, 8.418, 19.769], [1.05, 6.626, 20.066], [2.465, 6.647, 18.602], [3.758, 6.6, 20.272], [10.363, 4.921, 19.762], [8.777, 3.134, 22.352], [0.033, 1.302, 19.799], [2.412, 1.386, 22.077], [10.188, 4.882, 21.874], [6.536, 1.322, 17.914], [2.415, 8.387, 22.079], [4.938, 4.888, 21.889], [3.876, 8.192, 18.328], [10.144, 10.139, 23.825], [7.659, 1.383, 22.074], [9.148, 8.483, 18.235], [7.821, 10.096, 18.506], [10.363, 9.339, 13.944], [3.952, 8.1, 16.337], [4.977, 2.717, 15.442], [5.676, 0.613, 15.841], [1.168, 10.179, 20.062], [2.983, 2.388, 14.245], [7.62, 3.465, 14.39], [1.397, 8.422, 18.279], [8.319, 10.382, 16.247], [10.489, 6.094, 14.961], [9.102, 1.305, 18.345], [0.131, 4.549, 16.273], [2.037, 3.291, 16.23], [3.942, 9.953, 16.725], [2.606, 6.959, 16.435], [3.848, 3.144, 20.259], [7.797, 6.73, 18.211], [6.244, 6.498, 19.673], [6.853, 1.044, 13.916], [7.931, 9.61, 13.783], [6.206, 3.992, 15.397], [1.384, 7.494, 14.334]]}, "structure_after_r2SCAN": {"cell_angstrom": [10.5, 10.5, 29.0], "elements": "O O O O O Si Si O O O O O O O Si O O Si O O O Si Si Si Si O O Si O O O Si O Si O O O O O O O Si O O O Si O Si O O Si Si O O Si O Si O O Si Si O O O Si O Si O O Si O Si Hf Hf Hf Hf Hf O O O O Hf O O Hf O Hf Hf Hf O O O O Hf O Hf O O O O O O O O O O O O O O O Hf Hf O Hf O Hf O O O Hf O Hf O O O O Hf O Hf O Hf Hf Hf O O O O O O O O O Hf O V O Gd O Gd O O O O O Gd O O O O Gd O O Gd V Gd", "tags": "1110111100111110000111101000101100000110110110000100000100101100011000012121212121222121221112221112222122112112122122121111221111112122122122111111111111111111111111", "positions_angstrom": [[4.232, 8.697, 12.074], [2.621, 7.689, 10.285], [2.389, 4.604, 9.805], [6.349, 4.383, 5.586], [6.96, 8.923, 9.179], [3.558, 7.258, 11.555], [2.782, 3.208, 10.572], [4.871, 6.34, 11.192], [3.03, 7.819, 5.938], [0.044, 4.913, 8.316], [10.404, 0.322, 9.733], [9.392, 1.16, 13.699], [8.062, 9.826, 11.604], [7.104, 4.808, 11.053], [4.43, 9.334, 13.536], [4.617, 9.996, 6.106], [5.6, 1.878, 5.592], [1.66, 4.864, 8.373], [2.139, 3.711, 7.34], [2.556, 6.61, 12.617], [7.397, 7.382, 11.266], [7.683, 3.371, 10.582], [2.49, 8.912, 9.248], [7.954, 4.515, 5.85], [6.402, 6.215, 10.663], [3.749, 8.804, 8.287], [10.024, 2.492, 7.272], [2.183, 3.877, 5.719], [6.564, 2.642, 9.733], [4.959, 3.397, 7.665], [4.082, 0.394, 13.797], [1.234, 0.769, 10.498], [3.728, 3.622, 5.29], [8.817, 10.15, 5.986], [9.662, 0.844, 5.254], [1.021, 2.878, 5.124], [1.15, 9.013, 8.285], [8.061, 2.492, 11.875], [6.403, 6.391, 9.051], [2.187, 6.271, 7.777], [1.475, 2.307, 10.189], [7.985, 2.034, 13.387], [5.723, 0.973, 8.065], [9.426, 8.466, 9.739], [2.468, 10.308, 10.089], [6.803, 7.678, 8.137], [1.872, 5.429, 5.311], [10.202, 9.527, 8.769], [5.679, 7.827, 6.968], [5.882, 9.115, 14.247], [5.149, 3.364, 6.038], [10.038, 2.383, 5.644], [9.385, 9.998, 7.487], [8.171, 4.303, 7.465], [5.798, 0.552, 6.483], [4.027, 2.426, 9.856], [9.48, 3.697, 8.214], [8.848, 3.365, 5.104], [1.092, 0.645, 12.126], [4.233, 8.568, 6.773], [7.969, 8.719, 10.466], [9.05, 3.364, 9.722], [7.244, 10.468, 6.103], [8.555, 5.945, 5.334], [9.135, 7.288, 6.053], [2.954, 3.247, 12.17], [5.278, 2.337, 8.844], [8.223, 7.359, 7.412], [0.26, 7.228, 6.23], [1.817, 6.752, 6.266], [8.934, 8.699, 5.251], [0.307, 0.31, 13.458], [1.055, 1.274, 23.177], [5.16, 4.772, 19.566], [3.649, 3.025, 22.092], [10.559, 8.286, 19.498], [8.898, 6.525, 22.069], [6.443, 3.186, 19.336], [2.533, 4.773, 21.797], [3.887, 4.779, 18.012], [7.778, 4.776, 21.784], [2.679, 3.152, 17.962], [5.02, 3.029, 23.566], [7.462, 10.019, 23.602], [6.314, 1.273, 23.188], [9.194, 9.994, 19.97], [3.65, 6.526, 22.089], [8.06, 2.969, 18.066], [8.896, 10.024, 22.068], [2.206, 3.022, 23.613], [1.32, 4.928, 17.921], [6.887, 4.337, 16.844], [3.406, 8.45, 14.478], [6.315, 4.774, 23.186], [10.264, 3.024, 23.544], [1.059, 4.772, 23.179], [5.467, 7.14, 16.103], [3.795, 1.417, 18.02], [9.337, 2.694, 16.228], [5.059, 1.281, 21.607], [5.06, 8.275, 21.605], [7.463, 6.525, 23.6], [2.205, 6.525, 23.606], [3.969, 10.018, 19.842], [7.779, 8.274, 21.781], [10.306, 1.278, 21.587], [1.117, 0.913, 14.734], [9.141, 3.077, 19.889], [10.307, 8.278, 21.589], [9.216, 4.732, 17.884], [6.464, 10.156, 19.763], [6.316, 8.272, 23.184], [10.066, 0.917, 16.212], [7.463, 3.026, 23.602], [1.058, 8.276, 23.177], [1.191, 2.901, 19.34], [3.648, 10.028, 22.088], [5.019, 10.028, 23.56], [5.669, 5.191, 14.435], [2.204, 10.025, 23.61], [2.708, 9.985, 18.206], [9.151, 6.493, 19.887], [5.287, 1.362, 19.433], [6.633, 8.534, 17.897], [10.265, 6.526, 23.543], [5.019, 6.526, 23.565], [1.12, 0.727, 17.567], [5.404, 8.321, 19.502], [1.151, 6.527, 19.819], [2.568, 6.519, 18.375], [3.867, 6.469, 20.018], [10.452, 4.834, 19.512], [8.896, 3.025, 22.069], [0.159, 1.173, 19.55], [2.531, 1.277, 21.794], [10.307, 4.773, 21.591], [6.656, 1.234, 17.724], [2.534, 8.278, 21.796], [5.057, 4.779, 21.606], [3.977, 8.047, 18.1], [10.263, 10.03, 23.542], [7.778, 1.274, 21.791], [9.237, 8.38, 17.985], [7.935, 9.989, 18.287], [10.433, 9.258, 13.715], [4.052, 7.924, 16.138], [5.054, 2.66, 15.252], [5.707, 0.524, 15.712], [1.281, 10.052, 19.826], [3.034, 2.282, 14.09], [7.715, 3.361, 14.282], [1.503, 8.308, 18.03], [8.427, 10.259, 16.076], [10.37, 6.167, 14.935], [9.196, 1.198, 18.144], [0.19, 4.464, 16.055], [2.12, 3.194, 16.036], [3.981, 9.794, 16.52], [2.704, 6.777, 16.234], [3.951, 3.039, 19.984], [7.844, 6.616, 17.819], [6.335, 6.409, 19.364], [6.939, 0.914, 13.828], [7.988, 9.424, 13.684], [6.282, 3.937, 15.211], [1.375, 7.439, 14.183]]}, "run_times": ["melt and quench of 2 cells with the learned potential PET-MAD, 64 runs (166 atoms): 2,123 to 7,068 s each on 4 vCPUs (AMD EPYC, Intel Xeon).", "r²SCAN relaxation in VASP, 128 runs (166 atoms): 1,186 to 7,533 s each on 16 vCPUs (AMD EPYC, Intel Xeon).", "HSE06 single point in VASP, 4 runs (166 atoms): 1,596 to 2,105 s each on 16 vCPUs (AMD EPYC)."]}